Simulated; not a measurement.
{"formula": "Y4PtZn", "space_group": "F-43m", "property": "electric field gradients and quadrupole couplings", "method": {"name": "r²SCAN", "program": "dft", "known_error": "These runs use's own PAW data, which differ from the ground state's."}, "notes": ["The gradients are for atoms at rest. Vzz is the tensor's principal value of largest size. A coupling is the size of eQVzz/h, for the isotope's tabulated quadrupole moment Q (Stone, IAEA, INDC(NDS)-0833, 2021). A site's number counts its element's sites in the structure's order.", "Spin–orbit coupling is left out, which can move the gradients at and beside Pt. In our tests it moved some heavy elements' by next to nothing, and Bi's in Bi₂Se₃ by over half.", "We haven't compared a gradient at Pt with measurement, so the known error doesn't cover it."], "caution": "Some of these results are doubtful; see the notes after them.", "values": {"sites": {"Y1": {"Vzz_1e21_V_per_m2": -2.02, "asymmetry": 0.0}, "Y2": {"Vzz_1e21_V_per_m2": -1.18, "asymmetry": 0.39}, "Y3": {"Vzz_1e21_V_per_m2": -7.56, "asymmetry": 0.02}, "Pt": {"Vzz_1e21_V_per_m2": 40.2, "asymmetry": 0.0, "Vzz_axis": "along ⟨111⟩"}, "Zn": {"Vzz_1e21_V_per_m2": 1.62, "asymmetry": 0.0, "isotope": "67Zn", "quadrupole_coupling_size_MHz": 4.79, "highest_NQR_line_MHz": 1.44}}}, "structure": {"cell": {"a": 13.526}, "sites": [["Y", "16e", 0.1069, 0.1069, 0.1069], ["Y", "24f", 0.3141, 0, 0], ["Y", "24g", 0.5585, 0.25, 0.25], ["Pt", "16e", 0.8943, 0.8943, 0.8943], ["Zn", "16e", 0.3293, 0.3293, 0.3293]], "relaxed_in": "r²SCAN", "starting_structure": "a calculated one from the Alexandria database"}, "ground_state": {"method": "r²SCAN", "program": "dft", "energy_above_hull_meV_per_atom": 26, "magnetic_order": "none"}, "notes_on_the_results": {"notes": ["Among the atoms of Pt, Vzz lies along 4 different directions.", "By Löwdin's projections in the DFT code, Pt's d orbitals hold 8.98 electrons, and dxy + dx²−y² − (dxz + dyz)/2 − dz² is −0.02, with z along the axis of Vzz. These counts move charge from anions to cations, so they compare only between sites with like neighbours, and to about 0.03 electron. A positive imbalance makes Vzz more positive, but uneven p orbitals, which aren't counted, often outweigh it.", "The gradient at Pt is what is left of large parts that cancel.", "At Y1, Y2, Y3 and Zn, a coarser mesh of k-points may change the gradient by up to a quarter, or by 0.04 × 10²¹ V/m² where it is small."]}, "run_times": {"this_property": ["r²SCAN single point with electric field gradients (24 atoms, 7×7×7 k-mesh): 1.8 min on 4 vCPUs (Intel Xeon).", "r²SCAN single point with electric field gradients on a coarser k-mesh as a check (24 atoms, 6×6×6 k-mesh): 40 s on 4 vCPUs (AMD EPYC).", "r²SCAN single point (24 atoms, 6×6×6 k-mesh): 32 s on 16 vCPUs (Intel Xeon).", "Together these used 18 vCPU-minutes."]}}